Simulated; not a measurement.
{"formula": "Li8USe6", "space_group": "R-3", "property": "altermagnetism and spin splitting", "method": {"name": "r²SCAN", "program": "dft", "known_error": "Its classing of a given order agreed with a second analysis for all 137 antiferromagnets in our tests, so it is as sure as the calculated order and structure."}, "notes": ["These values belong to the calculated collinear order, which may well not be the real one, and another order would have others.", "The values leave out spin–orbit coupling.", "The remaining notes are on the crystal's structure and ground state.", "A partly filled 5f shell has several states in r²SCAN, and a calculation can end in one that is up to 0.1 eV per atom above the lowest, with another gap and another ranking of the magnetic orders.", "The moments on uranium are the spins alone, without the orbital moment, which opposes the spin and is usually as large or larger. The real moments on uranium, and their order, may be quite different, or they may vanish.", "r²SCAN puts the filled 5f levels of uranium too high and the empty ones too low, so the real gap may be much wider than r²SCAN's.", "With spin–orbit coupling a gap in r²SCAN is usually too narrow, so it needn't be nearer the real one than the gap without.", "r²SCAN can choose the wrong magnetic order, or give one to a crystal that really has none."], "caution": "The crystal's structure or ground state is in some doubt; see the notes after the results.", "structure": {"cell": {"a": 7.186, "c": 20.177}, "sites": [["Li", "6c", 0, 0, 0.3364], ["Li", "18f", 0.0071, 0.3486, 0.8769], ["U", "3a", 0, 0, 0], ["Se", "18f", 0.0047, 0.3271, 0.0809]], "relaxed_in": "r²SCAN", "starting_structure": "a calculated one from the Alexandria database"}, "values": {"is_altermagnet": false, "largest_spin_moment_within_a_sphere_μB": 2.0}, "ground_state": {"method": "r²SCAN", "program": "dft", "energy_above_hull_meV_per_atom": 9, "magnetic_order": "antiferromagnetic", "kind_of_order_is_decided_in_this_method": false}, "notes_on_the_results": {"notes": ["In the calculated order, spins are opposed in 2/3 of the U–U pairs at 7.19 Å and in 2/3 at 7.90 Å. The real crystal's pattern can be another.", "It isn't an altermagnet, since a translation takes one spin's atoms to the other's, which makes the two spins' bands the same at every k-point. None of the orders that were searched is one.", "The remaining notes are on the crystal's structure and ground state.", "The magnetic order is undecided, since the states that were compared may fill their orbitals differently.", "In its magnetic order, a distortion strains the crystal by up to 0.2%, which is averaged out in the structure that is given.", "The ground state's band edges weren't searched for again with spin–orbit coupling, so its gap with that may be too wide."]}}